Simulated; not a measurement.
{"material": "amorphous Hf₇₄Y₁₅Si₁₁ oxide", "nominal_atomic_percent": {"Hf": 25.3, "O": 65.81, "Si": 3.76, "Y": 5.13}, "how_its_cells_were_made": "The learned potential PET-MAD-S 1.6 cooled 6 melts of about 100 atoms (starting temperature 4300 to 4500 K) at 95 to 99 K/ps, with its pressure corrected to DFT's, to 45% of their starting temperature, and then to 300 K in a few ps. VASP, in r²SCAN+rVV10 without spin, then relaxed each glass's atoms and volume at 0 K. Springs kept the hot anions from pairing. So fast a quench leaves more disorder than a real glass has, and the composition may really crystallise or unmix.", "cell": "Number 4 of 6. One cell's values scatter about the glass's.", "atoms_in_the_cell": {"Hf": 25, "O": 64, "Si": 4, "Y": 4}, "structure": {"method": "A learned potential's quench, last relaxed in r²SCAN+rVV10 by our DFT code.", "cubic_cell_side_angstrom": 10.84, "positions_angstrom": {"Hf": [[2.67, 6.98, 6.4], [6.85, 1.3, 5.21], [9.29, 1.88, 0.54], [10.62, 8.65, 6.29], [6.21, 5.54, 6.61], [7.91, 7.01, 4.3], [7.67, 9.0, 6.92], [6.63, 2.88, 8.95], [9.32, 2.58, 4.25], [1.18, 10.77, 0.25], [7.36, 10.37, 2.26], [3.97, 0.89, 2.94], [0.37, 4.07, 9.78], [9.53, 1.26, 8.05], [2.96, 9.83, 8.5], [1.07, 2.47, 2.52], [3.22, 2.45, 10.76], [4.84, 8.72, 0.5], [3.74, 4.01, 4.71], [2.73, 5.56, 1.58], [0.97, 7.26, 9.38], [3.61, 4.6, 8.54], [0.51, 5.65, 4.18], [10.4, 10.48, 3.37], [2.59, 8.66, 2.96]], "O": [[1.74, 9.05, 10.14], [0.52, 6.77, 5.94], [7.55, 8.8, 8.91], [2.45, 6.27, 8.44], [1.29, 3.05, 0.53], [0.96, 9.45, 1.93], [9.98, 8.05, 10.04], [2.12, 3.4, 9.04], [6.74, 8.12, 2.81], [2.62, 0.68, 9.81], [6.52, 10.39, 6.19], [3.59, 3.19, 6.81], [4.75, 1.69, 5.07], [10.41, 3.04, 8.09], [7.0, 5.67, 2.76], [3.39, 7.8, 4.64], [6.44, 7.57, 6.01], [9.13, 9.39, 2.24], [7.31, 2.76, 3.86], [10.7, 5.68, 8.7], [3.77, 8.56, 7.11], [9.21, 7.49, 7.57], [8.6, 1.93, 6.24], [10.3, 4.14, 5.07], [8.8, 8.58, 5.23], [0.59, 9.31, 4.63], [10.68, 0.81, 1.62], [2.36, 1.1, 1.55], [5.96, 1.94, 7.19], [1.08, 6.1, 0.2], [0.2, 1.45, 4.13], [3.58, 7.4, 1.56], [5.49, 5.58, 8.85], [7.4, 4.22, 7.74], [4.68, 2.81, 9.31], [5.88, 0.09, 3.56], [3.07, 10.35, 4.1], [9.79, 2.99, 2.36], [3.71, 0.39, 7.13], [9.53, 10.22, 7.2], [4.69, 2.19, 1.42], [6.7, 4.21, 10.72], [6.52, 9.63, 0.68], [1.32, 4.47, 2.71], [9.68, 6.62, 3.5], [2.31, 5.28, 5.12], [4.16, 4.68, 2.8], [7.92, 6.25, 9.42], [8.57, 0.46, 3.99], [3.88, 9.91, 1.76], [7.61, 1.33, 1.36], [5.65, 4.4, 5.14], [10.5, 0.75, 9.9], [4.44, 9.21, 9.55], [2.8, 2.46, 3.69], [3.52, 4.64, 10.82], [1.4, 6.96, 2.82], [8.04, 1.55, 9.32], [5.98, 6.74, 0.43], [1.31, 8.64, 7.64], [9.47, 3.62, 10.57], [8.44, 6.96, 1.0], [4.17, 5.69, 6.75], [8.03, 5.59, 5.62]], "Si": [[8.68, 7.67, 9.15], [4.39, 1.79, 6.7], [7.06, 6.92, 1.73], [6.55, 5.69, 10.08]], "Y": [[10.38, 7.58, 1.54], [6.2, 3.67, 2.15], [4.6, 9.52, 5.43], [9.51, 4.85, 7.07]]}}, "density": {"method": "The volume that VASP's r²SCAN+rVV10 gave after the learned potential's quench.", "known_error": "It was 4% from the measured density (root mean square) in 45 oxide glasses and dense films.", "g_per_cm3": 7.76}, "thermal_conductivity": {"method": "Calculated by the harmonic theory of Allen and Feldman, in r²SCAN+rVV10 without spin, by our plane-wave PAW DFT code. That relaxed the cell's atoms again at its volume, to 0.003 eV/Å, and found its force constants by perturbation theory, at 500 eV and Γ. They were interpolated to 4×4×4 wavevectors, with the long-ranged forces of the Born charges. A mode's diffusivity sums its couplings to the others by the heat flux, and we gave that sum's delta function a Gaussian's standard deviation of 1.2 meV, which is four spacings of the lower half of the modes. The modes have Bose–Einstein statistics, and the structure is frozen at every temperature. Anharmonicity, the long free paths of sound waves, any electrons' heat and a film's interfaces are left out.", "known_error": "It usually reads low, and it failed its check on films. For about 55 bulk oxide glasses at room temperature, it gave a median 0.8 of the measured value, and 0.65 to 1.1 for eight in ten. About a quarter of those were measured as diffusivities, which we multiplied by our own heat capacities. For 19 oxide and nitride films the median was 0.8 too, but that range was 0.5 to 1.6, and it predicted the changes between one laboratory's films no better than assuming none. In–Zn and In–Ga–Zn oxides read 0.45 to 0.75, and no oxide of Hf or Zr could be checked. Other temperatures are nearly unchecked, and the cold values can be much lower still, as Si₃N₄'s was at 100 K.", "at_300_k_w_per_m_k": 0.735, "along_x_y_and_z_at_300_k_w_per_m_k": [0.731, 0.719, 0.754], "by_temperature_w_per_m_k": {"100 K": 0.374, "150 K": 0.507, "200 K": 0.607, "250 K": 0.681, "300 K": 0.735, "400 K": 0.802, "500 K": 0.84, "600 K": 0.864}}, "dielectric_response": {"method": "Perturbation theory in r²SCAN+rVV10 by our DFT code, on a shifted 2×2×2 mesh, with the ions' part from the harmonic modes at Γ. One soft mode can dominate that part in a cell.", "known_error": "These weren't themselves checked against measurements. In 356 oxide cells both constants were a median 2% above those of a method in VASP, whose static constant erred by about 25% against measured oxides. That one was 1.6 to 1.8 times too high for five of nine films with much La or Zr, and only 0.4 to 0.6 of the four highest measured constants, those of Nb₂O₅, SrTa₂O₆, LaLuO₃ and a bismuth borate.", "electronic_dielectric_constant": 3.89, "static_dielectric_constant": 16.7, "mean_born_charges_e": {"Hf": 4.85, "O": -2.35, "Si": 3.4, "Y": 3.96}}, "run_times": ["r²SCAN+rVV10 relaxation, perturbation theory with a field and Allen–Feldman sums in our DFT code (97 atoms): 773 s on 16 vCPUs (AMD EPYC)."]}